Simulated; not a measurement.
{"formula": "Cs2NaWCl6", "space_group": "Fm-3m", "property": "electric field gradients and quadrupole couplings", "method": {"name": "r²SCAN+U+rVV10 (U = 3 eV on W)", "program": "dft", "known_error": "In our tests on 74 crystals, none a known magnet or with a U, 83 quadrupole couplings lay typically 10% from the measured ones, but small ones can be far off, and in four salts with nearly degenerate d orbitals Fe's Mössbauer splittings were mostly 1.6 to 3 times too large."}, "notes": ["The gradients are for atoms at rest. Vzz is the tensor's principal value of largest size. A coupling is the size of eQVzz/h, for the isotope's tabulated quadrupole moment Q (Stone, IAEA, INDC(NDS)-0833, 2021).", "Spin–orbit coupling is left out, which can move the gradients at and beside W. In our tests it moved some heavy elements' by next to nothing, and Bi's in Bi₂Se₃ by over half.", "We haven't compared a gradient at W with measurement, so the known error doesn't cover it.", "The gradients are those of the magnetic state, whose order, uneven filling of the orbitals or slight distortion can give a site a gradient or an asymmetry that the structure's symmetry forbids. Where it makes a site's atoms differ, the largest is given. An NQR line leaves out the hyperfine field of that order, which would split it.", "The remaining notes are on the crystal's structure and ground state.", "The magnetic orders were compared without spin–orbit coupling, which is strong on W, and can change which is lowest.", "r²SCAN+U+rVV10 can choose the wrong magnetic order, or give one to a crystal that really has none."], "caution": "The crystal's structure or ground state is in some doubt; see the notes after the results.", "values": {"sites": {"Cs": {"Vzz_1e21_V_per_m2": 0.005, "asymmetry": 0.0, "isotope": "133Cs", "quadrupole_coupling_size_MHz": 0.0004, "highest_NQR_line_MHz": 0.0001}, "Na": {"Vzz_1e21_V_per_m2": 0.0}, "W": {"Vzz_1e21_V_per_m2": 0.01, "asymmetry": 0.0}, "Cl": {"Vzz_1e21_V_per_m2": 11.5, "asymmetry": 0.0, "Vzz_axis": "along ⟨100⟩ (along its bonds to Na and W)", "isotope": "35Cl", "quadrupole_coupling_size_MHz": 22.6, "highest_NQR_line_MHz": 11.3}}}, "structure": {"cell": {"a": 10.364}, "sites": [["Cs", "8c", 0.25, 0.25, 0.25], ["Na", "4a", 0, 0, 0], ["W", "4b", 0.5, 0.5, 0.5], ["Cl", "24e", 0.2619, 0, 0]], "relaxed_in": "r²SCAN+U+rVV10 (U = 3 eV on W)", "starting_structure": "a calculated one from the Open Quantum Materials Database"}, "ground_state": {"method": "r²SCAN+U+rVV10", "program": "dft", "energy_above_hull_meV_per_atom": 0, "magnetic_order": "antiferromagnetic"}, "notes_on_the_results": {"notes": ["Among the atoms of Cl, Vzz lies along 3 different directions.", "By Löwdin's projections, Cl's p orbital along the axis of Vzz holds 1.73 electrons, and the two across it 1.88 each on average. These counts move charge from anions to cations, so they compare only between sites with like neighbours, and to about 0.03 electron. In our tests an imbalance of under 0.2 electron followed the gradient poorly.", "The remaining notes are on the crystal's structure and ground state.", "The gap in r²SCAN+U+rVV10 may be too narrow, but a U on Mo or W can also open a gap in a crystal that is really a metal."]}, "run_times": {"this_property": ["r²SCAN+U+rVV10 single point with electric field gradients (20 atoms, 108 k-points, spin-polarised): 26 s on 16 vCPUs (Intel Xeon).", "r²SCAN+U+rVV10 single point (20 atoms, 108 k-points, spin-polarised): 26 s on 16 vCPUs (Intel Xeon).", "Together these used 14 vCPU-minutes."]}}